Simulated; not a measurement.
{"formula": "BaTe", "space_group": "Fm-3m", "property": "point defect", "of": {"defect": "N on Te's site"}, "method": {"name": "r²SCAN+rVV10 supercell at one k-point, searched from several starting structures in PBEsol, corrected for its size, and set against HSE06's band edges", "program": "VASP 6.6.1, with our DFT code for the band edges and the permittivity, and pydefect 0.10.1 for the correction", "known_error": "Twenty-four acceptors' levels were 0.26 eV from measured ones on average, and mostly too deep; formation energies were 0.5 eV off for Schottky and Frenkel pairs, nearly all in halides, and a like calculation of neutral oxygen vacancies was 0.8 eV off."}, "notes": ["Charges from +3 to −1 were calculated, in a supercell of 54 atoms whose images lie 14.9 Å apart. There, at one mean-value k-point, away from Γ, VASP relaxed 20 defect structures with PBEsol, and then, with r²SCAN+rVV10, the best at each charge that the defect held. A relaxation stops, often at its first step in the second functional, once it is predicted to gain under 4 meV more in the first or 8 meV in the second, and that gain is counted. One that runs out of steps may have up to 50 meV left. The size correction (after Kumagai and Oba) uses a static permittivity of 11.1.", "The remaining notes are on the crystal's structure and ground state.", "The gap in r²SCAN+rVV10 is typically 20 to 30% too narrow, by our tests.", "With spin–orbit coupling a gap in r²SCAN+rVV10 is usually too narrow, so it needn't be nearer the real one than the gap without."], "caution": "Some of these results are doubtful; see the notes after them.", "structure": {"cell": {"a": 7.016}, "sites": [["Ba", "4a", 0, 0, 0], ["Te", "4b", 0.5, 0.5, 0.5]], "relaxed_in": "r²SCAN+rVV10", "starting_structure": "a measured one from the Crystallography Open Database"}, "values": {"stable_charges": null, "transition_levels": null, "formation_energy_with_fermi_level_at_valence_band_top_eV": null, "formation_energy_with_fermi_level_in_mid_gap_eV": null}, "ground_state": {"method": "r²SCAN+rVV10", "program": "our DFT code", "energy_above_hull_meV_per_atom": 0, "magnetic_order": "none"}, "notes_on_the_results": {"notes": ["The band edges are HSE06's, by our DFT code, 2.3 eV apart. Aligned by the mean electrostatic potential, HSE06's valence-band top lies 0.26 eV below r²SCAN+rVV10's, and its conduction-band bottom 0.21 eV above r²SCAN+rVV10's, whose gap is 1.84 eV with the supercell's settings. These values leave out spin–orbit coupling, which narrows the ground state's gap by 0.26 eV. Unless it is said below, a deep level stays put while those edges move, so its depth changes by that edge's shift.", "The defect's levels aren't settled, since at a charge of +3 a run didn't finish or didn't settle.", "The study goes on without counting those runs of the defect, so none of the numbers below is settled. As the Fermi level rises through the gap, the defect's charge goes from +2 to +1, then 0, then −1. (+2/+1) lies 0.46 eV above the valence-band top and 1.84 eV below the conduction-band bottom. (+1/0) lies 0.62 eV above the valence-band top and 1.69 eV below the conduction-band bottom. (0/−1) lies 1.32 eV above the valence-band top and 0.98 eV below the conduction-band bottom. A missing state could only deepen the acceptor level.", "At a charge of −1, it has 4 Ba at 2.70 to 2.78 Å, where Te had 6 Ba at 3.51 Å (of which 2 Ba are now 3.90 Å away), and lies 0.5 Å off the site, and 2 Ba atoms have moved 0.8 Å towards the defect's site. At a charge of 0, with one unpaired electron and 87% of the atoms' spin on one N, it has 4 Ba at 2.56 to 3.23 Å, where Te had 6 Ba at 3.51 Å (of which 2 Ba are now 3.96 to 4.23 Å away), and lies 0.7 Å off the site. At a charge of +1, it has 1 Te at 2.08 Å and 2 Ba at 2.61 Å, where Te had 6 Ba at 3.51 Å (of which 4 Ba are now 4.37 to 6.60 Å away), and lies 3.5 Å off the site. At a charge of +2, with one unpaired electron and 72% of the atoms' spin on one N, it has 1 Te at 2.03 Å and 2 Ba at 2.71 to 2.74 Å, where Te had 6 Ba at 3.51 Å (of which 4 Ba are now 4.51 to 6.67 Å away), and lies 3.6 Å off the site.", "Formation energy, not settled: 2.49 eV with the Fermi level in mid-gap (1.41 eV at the valence-band top and 1.51 eV at the conduction-band bottom), under the conditions of growth that favour the defect most, with chemical potentials, counted from the elements at 0 K, of −1.03 eV for N and −3.58 eV for Te, in equilibrium with N₂ gas at 1000 K and 1 bar and solid Ba₆N₂Te₃ (structure by analogy).", "At a charge of −1 the defect can capture a hole from the valence-band top, which frees 1.32 eV. Its luminescence isn't settled, since its levels aren't, so these numbers are only for information. The atoms then move, by 8.0 amu^½ Å in mass-weighted distance, and give 0.70 eV to phonons, so the emission peaks at 0.62 eV. Of that relaxation, 0.15 eV is the correction for the cell's size, mostly for the ions' polarisation beyond it. The motion and its forces are only those within the cell. By the forces that set off that motion, the phonons' mean energy is 12 meV, and so the Huang–Rhys factor is 57. That makes the band 0.22 eV wide at half its height in the cold, and 0.45 eV at 300 K. The two states' parabolas cross 0.14 eV up, which is the classical barrier to capture without light. Any error in HSE06's gap passes into these energies.", "At a charge of +3 at least one starting structure didn't settle, or rearranged the whole cell, and is left out.", "At a charge of +1 and +2 it has moved so far that it is really an interstitial beside a vacancy. Only the nearest neighbours are listed, so longer bonds may be left out."]}, "run_times": {"this_property": ["Our DFT code, r²SCAN single point, 2 runs (2 atoms): 5 s (5×5×5 k-mesh) and 5 s (432 k-points) on 4 vCPUs (AMD EPYC).", "Our DFT code, r²SCAN single point with band energies, 4 runs (2 atoms): from 3 s (5×5×5 k-mesh, bands at 12 k-points) to 5 s (6×6×6 k-mesh, bands at 4 k-points) on 4 vCPUs, summing to 16 s.", "Our DFT code, HSE06 single point with band energies (2 atoms, 5×5×5 k-mesh, bands at 1 k-point): 9 s on 16 vCPUs (AMD EPYC).", "Our DFT code, r²SCAN DFPT Γ-point phonons, permittivity and Born charges with their ground state (2 atoms, 6×6×6 k-mesh, further k-points of its own for the field's response): 11 s on 4 vCPUs (Intel Xeon 6975P-C).", "pydefect, finite-size charge corrections, 20 runs: 2 to 4 s each on 4 vCPUs, summing to 47 s.", "Its runs, timed or not, include those on the perfect crystal, and any on an element, but not those behind its hull of competing phases."]}}